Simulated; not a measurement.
{"formula": "Fe2Co3Zn", "space_group": "Cmmm", "property": "optical response and colour of a metal", "method": {"name": "r²SCAN", "program": "dft", "known_error": "In our tests on 21 metals, its reflectance near 633 nm missed the measured one by 4 percentage points in the median, but by 19 to 28 in copper, TiN and AuAl₂, and in an earlier test by 38 in VN."}, "notes": ["The spectrum is that of independent particles, without local fields or spin–orbit coupling. The free electrons' damping isn't calculated, but taken as 0.1 eV. The transitions between bands are smeared by 0.1 eV, and their lifetimes, which would smooth peaks and dips, are left out.", "A reflectance is a flat surface's at normal incidence, and the colour is that of its mirror reflection in daylight. They and ε are means over polarisations. The film is free-standing and has that mean ε, and the sunlight is AM1.5G. The sphere is far smaller than the wavelength, and a value for a range is a mean over photon energy. The dip is the lowest clear local minimum from 390 to 750 nm, and its place is only rough.", "These are the figures of the magnetic order that is given, and can change much with that order. The plasma energy and colour can be far off if the moments are false.", "The lowest plasmon is taken as the first energy at which ε₁ rises through zero with an ε₂ under 2, or under 5 if that zero is sharp. The strongest peak of energy loss can lie far higher. Over 8 eV ε₁ often grazes zero, so the plasmon can be many eV wide, and another zero could have counted. Its energy hasn't been tested against measurement.", "The remaining notes are on the crystal's structure and ground state.", "r²SCAN puts the magnetic metals Cr, Fe and Co too low in energy beside many of their compounds, so one that has been made can seem unstable, most of all where that element is among its competing phases.", "r²SCAN can give a metal moments that are too large, or that the real one lacks, and can choose the wrong order."], "structure": {"cell": {"a": 4.039, "b": 12.027, "c": 2.848}, "sites": [["Fe", "4i", 0, 0.3339, 0], ["Co", "2c", 0.5, 0, 0.5], ["Co", "4j", 0, 0.1707, 0.5], ["Zn", "2a", 0, 0, 0]], "relaxed_in": "r²SCAN", "starting_structure": "a calculated one from the Alexandria database"}, "values": {"unscreened_plasma_energy_of_free_electrons_eV": 6.17, "least_unscreened_plasma_energy_over_polarisations_eV": 6.04, "polarisation_of_plasmon_and_onset": "none, as they are those of the mean ε", "lowest_plasmon_eV": 15.26, "interband_onset_eV": null, "reflectance_percent": {"450 nm": 54, "550 nm": 55, "633 nm": 60, "650 nm": 61}, "permittivity_at_633_nm": {"ε1": -5.5, "ε2": 23}, "dip_in_reflectance": {"wavelength_nm": 480, "reflectance_percent": 53}, "interband_ε2": {"0.5 eV": 27, "0.75 eV": 23, "1 eV": 15, "1.25 eV": 22, "1.5 eV": 26, "2 eV": 21, "3 eV": 18, "5 eV": 4.8}, "plasmonic_quality_−ε1/ε2_at_633_nm": 0.24, "colour_CIELAB": {"L*": 80, "a*": 3, "b*": 2, "C*": 4}, "sunlight_absorbed_by_an_opaque_piece_percent": 37, "daylight_through_a_10_nm_film_percent": 23, "width_of_hyperbolic_range_eV": 0.0, "absorption_of_a_small_sphere_in_water_um2_per_um3": {"400 to 700 nm": 14, "700 to 1350 nm": 5.5}, "mean_interband_ε2_from_800_to_2500_nm": 22}, "ground_state": {"method": "r²SCAN", "program": "dft", "energy_above_hull_meV_per_atom": 54, "magnetic_order": "ferromagnetic"}, "notes_on_the_results": {"notes": ["The free electrons' plasma energy is 6.17 eV (6.3 along a, 6.1 along b and 6.0 along c). The mean ε₁ first rises through zero at 6.09 eV, but with an ε₂ of 4.3 that is too damped to count as a plasmon. With such a loss a zero counts only if its width is under a fifth of its energy, and this one's width is 2.62 eV. The lowest zero that is sharp, or has little loss, is the plasmon at 15.26 eV.", "Up to 8 eV, the mean ε₂ of the transitions between bands has local peaks of 26 at 1.6 eV and 6.5 at 6.7 eV. It is already over 1 at 0.3 eV, the lowest energy that is looked at, so no onset is given. A clear window, in which it stays under 1 just above the plasmon, is looked for only where the plasmon lies under 5 eV.", "At 633 nm, depending on the polarisation, it reflects 64% along a, 58% along b and 59% along c, a contrast of 6 points.", "The absorption of a small sphere of it in water has no strong, clear peak between 0.5 and 5 eV, but rises to 104 μm² per μm³ by 5 eV. The sphere's plasmon needs ε₁ near −3.5 and a small ε₂.", "From 1.20 eV to 1.66 eV, ε₁ is negative for one polarisation and positive for another, and that is the widest of several such stretches. But to count as hyperbolic it has to be larger in size than ε₂ in both, and no such range is 0.05 eV wide. Within that stretch it comes nearest at 1.44 eV, where ε is 3.7 + 24i along a, 2.5 + 28i along b and −9.3 + 28i along c."]}, "run_times": {"this_property": ["r²SCAN single point with independent-particle optics (6 atoms, 1,152 k-points, 104 bands, k·p interpolation between the k-points, spin-polarised): 5.7 min on 4 vCPUs (AMD EPYC)."]}}